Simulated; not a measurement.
{"formula": "Y4Ni2In5", "space_group": "P2/m", "property": "Bader charges", "method": {"name": "r²SCAN, with Bader's analysis of the density", "program": "our DFT code", "known_error": "In our tests on over 100 crystals, our DFT code's and VASP's mean charges of an element differed by 0.01 e in the median, and by about 0.3 e at most, in perchlorates, where our DFT code's match a calculation with all the electrons."}, "notes": ["Sites are numbered by element in the order of the structure's list, and are given only where an element's atoms differ by 0.05 e or more.", "A Bader charge is not an oxidation state: in a salt it's usually smaller, and in an alloy it also counts how the atoms share the space.", "Our own script averages the atoms' charges, and gives any maximum of the density on a bond between two like atoms of a non-metal or metalloid to those atoms.", "Electrons between the atoms, as in an electride, count as an atom's unless the density has a maximum there."], "structure": {"cell": {"a": 7.602, "b": 3.587, "c": 9.447, "beta": 94.28}, "sites": [["Y", "2m", 0.2826, 0, 0.5589], ["Y", "2m", 0.3243, 0, 0.1516], ["Ni", "2n", 0.4326, 0.5, 0.369], ["In", "1b", 0, 0.5, 0], ["In", "2n", 0.0515, 0.5, 0.3251], ["In", "2n", 0.3303, 0.5, 0.8487]], "relaxed_in": "r²SCAN", "starting_structure": "a calculated one from the Alexandria database"}, "values": {"mean_charges_e": {"Y": 1.54, "Ni": -1.3, "In": -0.72}, "charges_of_unlike_sites_e": {"In1": -0.62, "In2": -0.74, "In3": -0.74}, "mean_basin_volumes_Å3": {"Y": 16.6, "Ni": 20.3, "In": 29.9}}, "ground_state": {"method": "r²SCAN", "program": "our DFT code", "energy_above_hull_meV_per_atom": 55, "magnetic_order": "none"}, "run_times": {"this_property": ["Our DFT code, r²SCAN single point with Bader charges (11 atoms, 360 k-points): 16 s on 16 vCPUs (AMD EPYC)."]}}